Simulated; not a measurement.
{"subject": "Segregation of C to the coincidence interface of Cu(111) with N-terminated wurtzite AlN(000-1)", "series": ["Guests at the coincidence interface of Cu(111) with N-terminated wurtzite AlN(000-1), in which the guest changes", "C at the interfaces of Cu (fcc), in which the other material or the faces that meet changes"], "method": "Plane-wave PAW r²SCAN, at a cutoff of 510 eV, with no spin–orbit coupling, zero-point energy or entropy. The periodic cell has 160 sites and one guest for every 0.72 nm² of the interface, 9.1 Å from its images. Its size is fixed, and its second interface, whose atoms are held, is 14.5 Å away across the Cu. The learned potential PET-MAD proposed forms at the interface from 66 starts. r²SCAN relaxed 8 of those forms, mostly the likeliest to be lowest. The perfect crystal, in a cell of 108 sites, was searched likewise. The starts had the guest both on sites and in holes, and an atom that it replaces goes to the perfect crystal. A guest beside a vacancy wasn't tried, and a large one may lie lower there. Nor was it tried on the sites of the AlN or inside that, where it may lie lower. Relaxations ran to 0.015 eV/Å, looser than the program's default, on 6 k-points with a Gaussian smearing of 0.25 eV. Each energy is a single point on 34 k-points, at a smearing of 0.15 eV, with a search for lower electronic states, extrapolated to no smearing. In those the program solves a few k-points and interpolates to the rest, which isn't its default, and the search's trials take a coarser mesh. The other cells' meshes are about as dense. The other methods are such single points on r²SCAN's lowest structures, scaled to their own volume of Cu: PBEsol (480 eV, lengths × 0.9964) and RPBE (480 eV, lengths × 1.0269). Neighbours are an element's atoms up to 1.25 times as far as its nearest. A segregation energy is a form's energy less that of the guest's lowest form in the perfect crystal, so a negative one means that the interface binds it. Whether the guest would dissolve or precipitate isn't tested.", "known_errors": "In our tests on 6 cases at interfaces, twice the area moved the lowest segregation energy by 0.04 eV on average (8% of the mean size, and at most 0.11 eV), and the change in the work of separation by 0.07 eV on average (8% of the mean size, and at most 0.18 eV). Harder searches on other potentials found a form over 0.05 eV lower, in the bulk or at the interface, in none of 20 random cases, and on the faces in 4 of 20. None of those tests had a compound wire or SiO2. ", "lab_check": "Too few measurements could be compared to pass or fail our segregation energies at interfaces. Against the only one, a loosely measured enthalpy at Al's interface with Al₂O₃, r²SCAN bound the guest too weakly, by 57% of the measured size.", "clean_interface": {"method": "r²SCAN", "surface_cells_of_wire_and_partner": [13, 9], "angle_between_their_shortest_lattice_vectors_deg": 13.9, "wire_strain_percent": 0, "partner_principal_strains_percent": [-2.2, -2.2], "wire_thickness_A": 14.5, "partner_thickness_A": 10.3, "wire_atoms_in_a_full_layer": 13, "wire_atoms_added_at_the_interface": -3, "wires_outer_layers": [{"atoms": 10, "spacing_from_the_partners_first_layer_A": 1.85}], "pairs_across_the_interface": {"Cu-Al": {"shortest_A": 2.76, "within_3.04_A": {"pairs_per_nm2": 25.0, "mean_A": 2.9}}, "Cu-N": {"shortest_A": 1.92, "within_2.44_A": {"pairs_per_nm2": 16.7, "mean_A": 2.06}}}, "work_of_separation_J_m2": 4.02, "parted_face": "The faces keep the interface's own arrangement or number of atoms, so they aren't both perfect.", "work_of_adhesion_against_a_perfect_face_J_m2": 3.29, "work_of_parting_one_layer_within_the_wire_J_m2": 3.4, "found_by": "learned potentials' searches over translations and the number of the wire's atoms, with the lowest forms relaxed in r²SCAN. The orientation and termination were chosen, and the interface was kept sharp."}, "in_the_perfect_crystal": [{"form": "interstitial", "r²SCAN": {"nearest_site_of_the_clean_cell_A": 1.79, "guest_to_neighbours_A": {"Cu": [1.9, 1.9, 1.91, 1.91, 1.91, 1.91]}, "guest_Voronoi_volume_A3": 6.9, "largest_move_of_the_host_A": 0.12, "guest_Bader_charge_e": -1.01}}, {"form": "off its site, with one Cu site left empty 1.6 Å away", "r²SCAN": {"site_without_the_guest": {"neighbours": "12 Cu at a mean 2.53 Å", "Voronoi_volume_A3": 11.4}, "guest_off_that_site_A": 1.55, "guest_to_neighbours_A": {"Cu": [1.89, 1.89, 1.89, 1.89, 2.05]}, "guest_Voronoi_volume_A3": 9.7, "largest_move_of_the_host_A": 0.09, "guest_Bader_charge_e": -0.89, "above_the_lowest_eV": 1.0}}], "at_the_interface": [{"form": "interstitial, 1.8 Å from the plane", "such_places_per_nm2": 4.17, "r²SCAN": {"nearest_site_of_the_clean_cell_A": 1.67, "guest_to_neighbours_A": {"Cu": [1.9, 1.91, 1.93, 1.97, 1.99, 2.0]}, "guest_Voronoi_volume_A3": 7.8, "largest_move_of_the_host_A": 0.31, "guest_Bader_charge_e": -0.93, "segregation_energy_eV": -0.58}}, {"form": "interstitial, 1.8 Å from the plane", "such_places_per_nm2": 4.17, "r²SCAN": {"nearest_site_of_the_clean_cell_A": 1.6, "guest_to_neighbours_A": {"Cu": [1.88, 1.9, 1.92, 1.94, 1.97, 2.01]}, "guest_Voronoi_volume_A3": 7.6, "largest_move_of_the_host_A": 0.29, "guest_Bader_charge_e": -0.95, "segregation_energy_eV": -0.49}}, {"form": "interstitial, 1.8 Å from the plane", "such_places_per_nm2": 4.17, "r²SCAN": {"nearest_site_of_the_clean_cell_A": 1.67, "guest_to_neighbours_A": {"Cu": [1.89, 1.9, 1.92, 1.93, 1.98, 2.05]}, "guest_Voronoi_volume_A3": 7.7, "largest_move_of_the_host_A": 0.44, "guest_Bader_charge_e": -0.93, "segregation_energy_eV": -0.37}}, {"form": "interstitial, 1.8 Å from the plane", "such_places_per_nm2": 1.39, "r²SCAN": {"nearest_site_of_the_clean_cell_A": 1.79, "guest_to_neighbours_A": {"Cu": [1.92, 1.92, 1.92, 1.93, 1.93, 1.93]}, "guest_Voronoi_volume_A3": 7.3, "largest_move_of_the_host_A": 0.15, "guest_Bader_charge_e": -0.94, "segregation_energy_eV": -0.35}}, {"form": "in place of Cu, 0.5 Å from the plane", "such_places_per_nm2": 4.17, "r²SCAN": {"site_without_the_guest": {"neighbours": "1 N at a mean 1.98 Å and 7 Cu at a mean 2.54 Å", "Voronoi_volume_A3": 12.8}, "guest_off_that_site_A": 1.11, "guest_to_neighbours_A": {"N": [1.3]}, "guest_Voronoi_volume_A3": 10.9, "largest_move_of_the_host_A": 0.63, "guest_Bader_charge_e": 0.26, "segregation_energy_eV": -0.28}}, {"form": "on a site of Cu, whose atom it has pushed into a hole, 1.0 Å from the plane", "such_places_per_nm2": 4.17, "r²SCAN": {"site_without_the_guest": {"neighbours": "1 N at a mean 1.92 Å and 7 Cu at a mean 2.64 Å", "Voronoi_volume_A3": 14.1}, "guest_off_that_site_A": 0.58, "guest_to_neighbours_A": {"N": [1.35]}, "guest_Voronoi_volume_A3": 9.9, "largest_move_of_the_host_but_for_the_pushed_atom_A": 1.22, "guest_Bader_charge_e": 0.07, "segregation_energy_eV": -0.13}}], "lowest_form": {"segregation_energy_eV": {"r²SCAN": -0.58, "PBEsol": -0.57, "RPBE": -0.51}, "agreement": "The methods agree on the sign. In r²SCAN, PBEsol and RPBE the interface binds the guest. They span 0.07 eV, or 12% of the largest."}, "cohesion": {"method": "The cell is parted between its two materials by 13 Å of vacuum, with a dipole correction, and relaxed. The change in the work of separation is the guest's energy on the faces less that in its lowest form at the interface (Rice and Wang's measure), so a positive one strengthens it and a negative one embrittles it. This is ideal brittle parting, with no plasticity, and it matters only as far as the guest gathers there. r²SCAN relaxed 3 of the potential's forms on the faces. Places that would also send a loosely bound Cu atom of the face to the perfect crystal aren't counted. The two materials stay joined at the cell's second interface.", "lab_check": "This sort missed its lab check, of the sign of a guest's effect on adhesion. With the guest in the lowest form that counted on either face, r²SCAN (in some cases r²SCAN+rVV10) had the right sign in 12 of 13 cases where it lowers a measured adhesion, and in 6 of 11 where it raises one (3 of 11 before we found values on oxides' faces unsound, and stopped counting them). With the guest kept on the wire's face those were 9 of 13 and 9 of 11. Most of the measurements are loose, and a bare face can be far more reactive than a real one.", "doubts": ["Some of these results are doubtful; see the notes after them."], "with_the_guest_on_the_face_of_the_wire": {"form": "added, 0.3 Å beneath the outermost plane of the face of Cu", "r²SCAN": {"guest_to_neighbours_A": {"Cu": [1.97, 1.98, 1.98, 2.0, 2.1, 2.14]}, "largest_move_of_the_host_A": 0.2, "guest_Bader_charge_e": -1.0, "change_in_work_function_eV": 0.15, "segregation_energy_eV": -1.47}, "change_in_work_of_separation_eV_per_guest": {"r²SCAN": -0.89, "PBEsol": -0.91, "RPBE": -0.57}, "at_this_coverage": {"r²SCAN": {"J_m2": -0.2, "percent_of_the_clean_work": -4.9}}, "agreement": "The methods agree on the sign. In r²SCAN, PBEsol and RPBE it lowers the work of this parting, which isn't the easiest. They span 0.34 eV, or 37% of the largest."}, "with_the_guest_on_the_face_of_the_other_material": {"form": "added, 0.2 Å beyond the outermost plane of the face of AlN", "r²SCAN": {"guest_to_neighbours_A": {"N": [1.36, 1.42, 1.42]}, "largest_move_of_the_host_A": 0.55, "guest_Bader_charge_e": 1.17, "change_in_work_function_eV": 0.44, "segregation_energy_eV": -3.86}, "change_in_work_of_separation_eV_per_guest": {"r²SCAN": -3.28, "PBEsol": -4.52, "RPBE": -3.32}, "at_this_coverage": {"r²SCAN": {"J_m2": -0.73, "percent_of_the_clean_work": -18.2}}, "agreement": "The methods agree on the sign. In r²SCAN, PBEsol and RPBE it lowers the work of separation of the interface. They span 1.24 eV, or 27% of the largest."}, "notes_on_the_results": {"doubts": ["In r²SCAN, PBEsol and RPBE, on the faces, the cell without the guest is magnetic, and the guest can change its moments.", "In r²SCAN, on the faces, the final single point has forces of up to 0.26 eV/Å, so the form may lie somewhat lower.", "The clean Cu parts more easily within itself, so this isn't where the joint would break, and its own atoms may also gain by staying on the other face.", "So its faces are metastable, and the value of a guest that disturbs them is unsure by up to about 1.5 eV."]}}, "structure": {"about": "The lowest form at the interface, relaxed in r²SCAN, in Å, from the guest outwards. The interface is normal to z.", "cell": [[8.849, 2.19, 0.0], [-6.321, 6.569, 0.0], [0.0, 0.0, 24.717]], "atoms": "C 0.00 0.00 0.00; Cu 0.11 -1.34 -1.34; Cu -0.21 1.69 0.86; Cu 1.65 -0.52 0.85; Cu -1.30 0.88 -1.19; Cu -1.02 -1.51 0.81; Cu 1.33 0.96 -1.14; Cu -2.87 0.24 0.83; Cu -2.57 -1.28 -1.17; N -0.33 1.52 2.76; Cu 2.68 -1.30 -1.21; Al 0.08 -0.20 3.29; N -1.17 -1.44 2.74; N 1.77 -0.71 2.75; Cu 0.03 3.13 -1.19; Cu 2.74 1.97 0.82; Cu -1.22 -0.54 -3.29; Cu 1.34 -0.52 -3.28; Cu 0.04 1.65 -3.24; Cu -1.22 -3.42 -1.18; Cu 1.34 -3.44 -1.20; Cu 3.80 0.96 -1.19; Cu -2.48 3.06 -1.16; Cu 0.11 -4.04 0.83; Cu -3.83 0.95 -1.21; N -3.26 0.77 2.67; Cu 0.05 -2.75 -3.30; Al -2.01 1.99 3.26; Al 0.95 2.71 3.29; N 2.62 2.20 2.72; Cu -2.49 1.66 -3.25; Al -2.85 -0.95 3.29; Cu 2.57 1.68 -3.25; Al 3.04 0.50 3.29; Cu 3.92 -2.16 0.84; Al 2.16 -2.41 3.25; Al -0.75 -3.14 3.27; N 0.93 -3.67 2.62; Cu -3.82 2.45 0.93; Cu -2.48 -2.71 -3.26; Cu 4.88 0.14 0.83; Cu 2.57 -2.71 -3.26; Cu -3.75 -0.52 -3.26; Cu 3.86 -0.51 -3.27; N 0.08 -0.22 5.20; Cu 1.28 3.85 -3.28; Cu 0.06 0.22 -5.33; Cu 5.12 -1.28 -1.16; N 4.73 0.02 2.75; N 3.85 -2.88 2.67; Cu -1.21 -1.97 -5.33; Cu 1.32 -1.97 -5.33; Cu -2.47 0.23 -5.32; N -2.03 1.98 5.18; Cu 2.58 0.22 -5.33; N 0.94 2.70 5.20; Cu -1.21 2.41 -5.31; Al -0.34 1.49 5.78; Cu 1.31 2.39 -5.32; N -2.86 -0.95 5.20; N 3.04 0.50 5.21; Al -4.96 1.21 3.26; Al -1.17 -1.44 5.79; Al 1.77 -0.72 5.78; N -0.75 -3.15 5.19; N 2.18 -2.42 5.17; Cu -5.02 1.67 -3.29; Al 5.14 -1.68 3.29; Cu -6.32 1.00 -1.22; Cu 5.09 -2.72 -3.25; Al -3.28 0.75 5.79; Al 2.62 2.21 5.79; Cu 3.84 -1.97 -5.31; Cu 6.50 -2.06 0.83; Al 0.93 -3.64 5.79; Cu -3.74 2.41 -5.32; N -4.96 1.23 5.18; Cu -5.00 0.21 -5.32; Cu 5.11 0.22 -5.32; Al 4.72 0.02 5.79; Cu 0.07 -1.22 -7.39; N 5.14 -1.69 5.20; Al 3.87 -2.90 5.79; Cu -1.20 0.97 -7.39; Cu 1.33 0.96 -7.42; N 6.83 -2.17 2.73; N -0.34 1.48 7.69; Cu -2.47 -1.22 -7.37; N -1.18 -1.44 7.70; N 1.77 -0.72 7.69; Cu 2.59 -1.23 -7.39; Cu 0.07 3.14 -7.38; Cu -1.20 -3.42 -7.37; Cu 1.33 -3.42 -7.37; Al 0.08 -0.22 8.28; Cu -3.73 0.97 -7.37; Cu -2.47 3.15 -7.37; Cu 3.85 0.96 -7.39; N -3.29 0.75 7.69; N 2.62 2.20 7.69; Cu 6.37 -1.97 -5.32; N 0.93 -3.64 7.69; Cu -6.27 2.39 -5.34; Al -2.02 1.96 8.29; Al 0.93 2.69 8.28; Al -2.87 -0.96 8.29; Al 3.03 0.50 8.28; Al -0.76 -3.15 8.30; Al 2.19 -2.42 8.29; N 4.72 0.01 7.70; Cu 5.11 -1.23 -7.37; N 3.87 -2.90 7.69; Al 6.83 -2.17 5.79; Cu -1.18 -0.48 -9.43; Cu 1.34 -0.49 -9.48; Cu 0.06 1.70 -9.48; Cu -6.26 0.95 -7.39; Al -4.97 1.23 8.29; Cu 0.09 -2.69 -9.42; Cu -2.46 1.71 -9.44; Al 5.14 -1.69 8.29; Cu 2.60 1.71 -9.48; Cu -2.46 -2.68 -9.39; Cu -3.72 -0.47 -9.41; Cu 2.60 -2.69 -9.43; Cu 3.86 -0.48 -9.43; N 0.08 -0.22 10.20; Cu 1.34 3.88 -9.43; N 6.83 -2.17 7.70; N -2.03 1.96 10.20; N 0.93 2.69 10.20; N 3.02 0.49 10.20; N -2.88 -0.96 10.21; N -0.75 -3.14 10.21; N 2.19 -2.42 10.20; Cu -4.98 1.70 -9.43; Al -0.34 1.48 10.84; Al -1.19 -1.43 10.83; Al 1.75 -0.72 10.84; Cu 5.11 -2.69 -9.41; Al 2.62 2.19 10.84; Al -3.30 0.75 10.85; N -4.98 1.23 10.20; Al 0.93 -3.63 10.85; N 5.14 -1.70 10.21; Cu 0.09 0.23 -11.58; Cu -1.18 -1.95 -11.43; Cu -2.43 0.25 -11.49; Cu 1.34 -1.95 -11.54; Al 4.70 0.00 10.83; Cu -1.20 2.46 -11.54; Cu 2.63 0.27 -11.58; Al 3.87 -2.92 10.85; Cu 1.32 2.45 -11.58; Cu 3.87 -1.91 -11.49; Cu -3.71 2.44 -11.56; Cu 5.15 0.26 -11.43; Cu -4.96 0.26 -11.54; Al 6.84 -2.18 10.83; Cu 6.39 -1.93 -11.43; Cu -6.26 2.43 -11.49"}, "run_times": ["relaxations with the learned potential PET-MAD, which propose the guest's sites, 4 runs (108 to 160 atoms): 87 to 1,067 s each on 16 vCPUs (AMD EPYC, Intel Xeon).", "r²SCAN relaxation, 15 runs (108 to 161 atoms): 95 to 1,355 s each on 8 vCPUs (AMD EPYC, Intel Xeon).", "r²SCAN single point, with a search for lower electronic states, in the DFT code, 4 runs (108 to 160 atoms): 33 to 134 s each on one H200.", "PBEsol stresses of the perfect crystal, for its lattice, in the DFT code (1 atoms): 4 s on 16 vCPUs (AMD EPYC).", "PBEsol single point, with a search for lower electronic states, in the DFT code, 2 runs (109 to 161 atoms): 503 to 508 s each on 16 vCPUs (AMD EPYC).", "PBEsol single point, with a search for lower electronic states, in the DFT code, 3 runs (108 to 160 atoms): 22 to 120 s each on one H200.", "RPBE stresses of the perfect crystal, for its lattice, in the DFT code (1 atoms): 5 s on 16 vCPUs (AMD EPYC).", "RPBE single point, with a search for lower electronic states, in the DFT code, 2 runs (109 to 161 atoms): 420 to 624 s each on 16 vCPUs (AMD EPYC).", "RPBE single point, with a search for lower electronic states, in the DFT code, 3 runs (108 to 161 atoms): 30 to 89 s each on one H100.", "r²SCAN single point, with a search for lower electronic states, in the DFT code, 7 runs (160 to 161 atoms): 680 to 1,314 s each on 16 vCPUs (AMD EPYC, Intel Xeon).", "RPBE single point, with a search for lower electronic states, in the DFT code, 2 runs (160 atoms): 37 to 138 s each on one H200.", "r²SCAN relaxation (160 atoms): 32 s on one H200.", "r²SCAN relaxation, 2 runs (161 atoms): 1,200 to 2,038 s each on 16 vCPUs (AMD EPYC, Intel Xeon).", "r²SCAN relaxation, 3 runs (159 to 160 atoms): 27 to 49 s each on one H100.", "r²SCAN single point, with a search for lower electronic states, in the DFT code, 2 runs (161 atoms): 103 to 108 s each on one H100.", "PBEsol single point, with a search for lower electronic states, in the DFT code, 2 runs (161 atoms): 79 to 80 s each on one H100."]}